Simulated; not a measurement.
{"formula": "NdZnPO", "space_group": "R-3m", "property": "elastic stiffness", "method": {"name": "r²SCAN, from the stresses under strains of about 1% with the atoms relaxed, at 0 K", "program": "our DFT code", "known_error": "In our tests of r²SCAN on semiconductors and insulators without moments, the bulk modulus was typically 6% from the measured one (167 crystals), and the shear modulus 4%, mostly too high (57)."}, "notes": ["The constants are the independent ones, in Voigt's notation, with x along a and y in the plane of a and b.", "The first three moduli are a polycrystal's, as Hill's means of Reuss's and Voigt's bounds, and they give the sound speeds and the Debye temperature. The hydrostatic bulk modulus is a single crystal's, in the limit of zero pressure. The minimum conductivity is Cahill's estimate of what vibrations alone would carry in the same solid fully disordered, at high temperature, and isn't the crystal's.", "An elastically stable crystal can still have unstable vibrations.", "With 4f held in the core, any softening from those electrons' order or their response to a strain is left out. In our tests on 19 such crystals of trivalent lanthanides, eight of them elements, the bulk modulus was typically 4% from the measured one.", "The remaining notes are on the crystal's structure and ground state.", "Nd is calculated as trivalent, with its 4f electrons held in the core, so their moment and levels are left out. Its PAW file is pslibrary's, regenerated with an added f projector that was set by agreement with VASP.", "The gap in r²SCAN is typically 20 to 30% too narrow, by our tests."], "caution": "The crystal's structure or ground state is in some doubt; see the notes after the results.", "structure": {"cell": {"a": 3.979, "c": 31.129}, "sites": [["Nd", "6c", 0, 0, 0.1186], ["Zn", "6c", 0, 0, 0.3039], ["P", "6c", 0, 0, 0.3853], ["O", "6c", 0, 0, 0.1949]], "relaxed_in": "r²SCAN", "starting_structure": "a calculated one from the Materials Project"}, "values": {"bulk_modulus_GPa": 104, "shear_modulus_GPa": 57.3, "young_modulus_GPa": 145, "poisson_ratio": 0.27, "elastically_stable": true, "elastic_constants_GPa": {"C11": 194, "C12": 74.6, "C13": 55.5, "C33": 182, "C44": 50.1, "C14": -0.6}, "density_g_per_cm3": 5.99, "hydrostatic_bulk_modulus_GPa": 104, "bulk_modulus_bounds_GPa": [104, 105], "shear_modulus_bounds_GPa": [56.8, 57.7], "universal_anisotropy_index": 0.08, "bulk_over_shear_modulus": 1.82, "young_moduli_along_x_y_z_GPa": [159, 159, 159], "linear_compressibilities_along_x_y_z_per_TPa": [2.95, 2.95, 3.7], "longitudinal_sound_speed_km_per_s": 5.49, "transverse_sound_speed_km_per_s": 3.09, "mean_sound_speed_km_per_s": 3.44, "debye_temperature_K": 392, "minimum_lattice_thermal_conductivity_W_per_m_K": 0.95}, "ground_state": {"method": "r²SCAN", "program": "our DFT code", "energy_above_hull_meV_per_atom": 0, "magnetic_order_without_4f_moments": "none"}, "notes_on_the_results": {"notes": ["The remaining notes are on the crystal's structure and ground state.", "Learned potentials relaxed some other structures of this formula and put them higher, and DFT didn't calculate them, so one may still be lower."]}, "run_times": {"this_property": ["Our DFT code, r²SCAN relaxation in a fixed cell for the elastic constants, 4 runs (8 atoms, 169 k-points, 4 steps): 11 to 14 s each on 16 vCPUs (AMD EPYC), summing to 48 s.", "Our DFT code, r²SCAN relaxation in a fixed cell for the elastic constants (8 atoms, 169 k-points, 4 steps): 23 s on 4 vCPUs (AMD EPYC).", "Together these used 14 vCPU-minutes."]}}